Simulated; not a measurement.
{"formula": "Cr8N", "space_group": "P4_2/mnm", "property": "Bader charges", "method": {"name": "r²SCAN, with Bader's analysis of the density", "program": "our DFT code", "known_error": "In our tests on over 100 crystals, our DFT code's and VASP's mean charges of an element differed by 0.01 e in the median, and by about 0.3 e at most, in perchlorates, where our DFT code's match a calculation with all the electrons."}, "notes": ["Sites are numbered by element in the order of the structure's list, and are given only where an element's atoms differ by 0.05 e or more.", "A Bader charge is not an oxidation state: in a salt it's usually smaller, and in an alloy it also counts how the atoms share the space.", "Our own script averages the atoms' charges, and gives any maximum of the density on a bond between two like atoms of a non-metal or metalloid to those atoms.", "Electrons between the atoms, as in an electride, count as an atom's unless the density has a maximum there.", "The remaining notes are on the crystal's structure and ground state.", "r²SCAN can give a metal moments that are too large, or that the real one lacks, and can choose the wrong order.", "r²SCAN puts the magnetic metals Cr, Fe and Co too low in energy beside many of their compounds, so this crystal's energy above the hull may be too high."], "values": {"mean_charges_e": {"Cr": 0.2, "N": -1.64}, "charges_of_unlike_sites_e": {"Cr1": 0.18, "Cr2": 0.62, "Cr3": 0.01}, "mean_basin_volumes_Å3": {"Cr": 12.5, "N": 9.1}}, "structure": {"cell": {"a": 8.621, "c": 2.947}, "sites": [["Cr", "4f", 0.1583, 0.1583, 0], ["Cr", "4f", 0.3903, 0.3903, 0], ["Cr", "8i", 0.1143, 0.6303, 0], ["N", "2a", 0, 0, 0]], "relaxed_in": "r²SCAN", "starting_structure": "a guess, made by putting other elements into another crystal's structure, and relaxing or resizing it with learned potentials"}, "ground_state": {"method": "r²SCAN", "program": "our DFT code", "energy_above_hull_meV_per_atom": 104, "magnetic_order": "antiferromagnetic"}, "run_times": {"this_property": ["Our DFT code, r²SCAN single point with Bader charges (18 atoms, 384 k-points, spin-polarised): 98 s on 16 vCPUs (AMD EPYC)."]}}